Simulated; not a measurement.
{"formula": "Cr2MnRu", "space_group": "Pmmm", "property": "Bader charges", "method": {"name": "r²SCAN, with Bader's analysis of the density", "program": "our DFT code", "known_error": "In our tests on over 100 crystals, our DFT code's and VASP's mean charges of an element differed by 0.01 e in the median, and by about 0.3 e at most, in perchlorates, where our DFT code's match a calculation with all the electrons."}, "notes": ["Sites are numbered by element in the order of the structure's list, and are given only where an element's atoms differ by 0.05 e or more.", "A Bader charge is not an oxidation state: in a salt it's usually smaller, and in an alloy it also counts how the atoms share the space.", "Our own script averages the atoms' charges, and gives any maximum of the density on a bond between two like atoms of a non-metal or metalloid to those atoms.", "Electrons between the atoms, as in an electride, count as an atom's unless the density has a maximum there.", "The remaining notes are on the crystal's structure and ground state.", "r²SCAN puts the magnetic metals Cr, Fe and Co too low in energy beside many of their compounds, so one that has been made can seem unstable, most of all where that element is among its competing phases.", "r²SCAN can give a metal moments that are too large, or that the real one lacks, and can choose the wrong order.", "r²SCAN's large moments on Cr made several metals' volumes over 5% too large in our tests."], "values": {"mean_charges_e": {"Cr": 0.37, "Mn": 0.37, "Ru": -1.11}, "charges_of_unlike_sites_e": {"Cr1": 0.27, "Cr2": 0.48}, "mean_basin_volumes_Å3": {"Cr": 12.0, "Mn": 11.6, "Ru": 18.3}}, "structure": {"cell": {"a": 2.991, "b": 4.224, "c": 4.257}, "sites": [["Cr", "1a", 0, 0, 0], ["Cr", "1f", 0.5, 0.5, 0], ["Mn", "1d", 0.5, 0, 0.5], ["Ru", "1g", 0, 0.5, 0.5]], "relaxed_in": "r²SCAN", "starting_structure": "a calculated one from the Alexandria database"}, "ground_state": {"method": "r²SCAN", "program": "our DFT code", "energy_above_hull_meV_per_atom": 56, "magnetic_order": "ferrimagnetic"}, "run_times": {"this_property": ["Our DFT code, r²SCAN single point with Bader charges (4 atoms, 3,872 k-points, spin-polarised): 58 s on 16 vCPUs (Intel Xeon)."]}}